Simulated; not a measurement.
{"formula": "NH5VSe2O7", "space_group": "P2_1/m", "property": "band gap and magnetic moments under pressure", "method": {"name": "r²SCAN+U (U = 1 eV on V), from cells of slightly less and more volume with the shape and atoms relaxed, at 0 K", "program": "dft", "known_error": "In our tests of r²SCAN on nine mostly stiff crystals without moments, the gap's dE/d ln V was on average 1.0 eV from the measured one and its dE/dP 7 meV per GPa, though a soft crystal's error per GPa can be many times that, and those tests say nothing of a magnet's slopes."}, "notes": ["The remaining notes are on the crystal's structure and ground state.", "r²SCAN+U can choose the wrong magnetic order, or give one to a crystal that really has none.", "A U can give moments to a compound with one d electron that really has none, as it does the metal SrVO₃, and VO₂, whose ions really pair."], "values": {"gap_slope_with_pressure_meV_per_GPa": -138, "gap_slope_with_log_volume_eV": 4.37, "least_direct_gap_slope_with_log_volume_eV": 4.05, "log_moment_slope_with_log_volume": 0.17, "hydrostatic_bulk_modulus_GPa": 31.7}, "structure": {"cell": {"a": 4.008, "b": 10.526, "c": 7.909, "beta": 97.97}, "sites": [["N", "2e", 0.3563, 0.25, 0.9838], ["H", "2a", 0, 0, 0], ["H", "2e", 0.1894, 0.25, 0.8735], ["H", "2e", 0.2274, 0.25, 0.0869], ["H", "4f", 0.5049, 0.17, 0.9824], ["V", "2e", 0.9255, 0.25, 0.4553], ["Se", "4f", 0.207, 0.508, 0.3085], ["O", "2e", 0.5222, 0.25, 0.4635], ["O", "4f", 0.0414, 0.6244, 0.7285], ["O", "4f", 0.0728, 0.1174, 0.6319], ["O", "4f", 0.2094, 0.5517, 0.1006]], "relaxed_in": "r²SCAN+U (U = 1 eV on V)", "starting_structure": "a measured one from the Crystallography Open Database"}, "ground_state": {"method": "r²SCAN+U", "program": "dft", "energy_above_hull_meV_per_atom": 60, "band_gap_eV": 2.0, "magnetic_order": "antiferromagnetic"}, "notes_on_the_results": {"notes": ["With 2% less and more volume (steps of 0.02 in ln V), and the shape and atoms relaxed, in the same magnetic order, the pressure changes by +0.70 and −0.57 GPa, which is a bulk modulus of 31.7 GPa. Each 1% of volume changes a by 0.75%, b by 0.06% and c by 0.15%, and the angles too.", "The r²SCAN+U gap changes by −91 meV when squeezed and by +84 meV when stretched, so dE/d ln V is 4.37 eV and dE/dP is −137.7 meV per GPa.", "The least direct gap changes by −84 meV when squeezed and by +78 meV when stretched, so its dE/d ln V is 4.05 eV and its dE/dP is −127.5 meV per GPa.", "The integral of the spin density's size, which is 0.08 μB per atom, changes by −0.36% when squeezed and by +0.31% when stretched, so d ln m/d ln V is 0.17."]}, "run_times": {"this_property": ["r²SCAN+U relaxation in a fixed cell, 9 runs (32 atoms, 120 k-points, spin-polarised): from 53 s (2 steps) to 3.1 min (8 steps) on 16 vCPUs (AMD EPYC), summing to 16 min.", "r²SCAN+U single point with band energies, 3 runs (32 atoms, 120 k-points, spin-polarised): from 47 s (bands at 36 k-points) to 51 s (bands at 50 k-points) on 16 vCPUs (AMD EPYC), summing to 2.4 min.", "Together these used 4.9 vCPU-hours."]}}